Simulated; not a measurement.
{"formula": "Rb2ScInTe4", "space_group": "I-42m", "property": "spin–orbit splittings at the band edges", "method": {"name": "r²SCAN with spin–orbit coupling", "program": "dft", "known_error": "In our tests on 11 semiconductors with no atom heavier than tellurium, r²SCAN's split-off energies were typically 5% under the measured ones (in Carrier and Wei, arXiv:cond-mat/0403409), while its gaps are usually too narrow, and its spin splittings have had only one test against measurement (Sakano et al., arXiv:1205.3005)."}, "notes": ["The bands, and so the gap, were made self-consistent with spin–orbit coupling, with no atom moved.", "Coordinates of k are in the reciprocal axes of the conventional cell.", "The remaining notes are on the crystal's structure and ground state.", "The gap in r²SCAN+rVV10 is typically 20 to 30% too narrow, by our tests."], "structure": {"cell": {"a": 8.881, "c": 7.29}, "sites": [["Rb", "4c", 0, 0.5, 0], ["Sc", "2a", 0, 0, 0], ["In", "2b", 0, 0, 0.5], ["Te", "8i", 0.1713, 0.1713, 0.2497]], "relaxed_in": "r²SCAN+rVV10", "starting_structure": "a calculated one from the Alexandria database"}, "values": {"r²SCAN_gap_without_the_coupling_eV": 2.19, "r²SCAN_gap_with_the_coupling_eV": 2.1, "valence_top_at": "near k = (0.17, 0, 0)", "conduction_bottom_at": "near k = (0.96, 0, 0)", "valence_spin_splitting_meV": 97, "conduction_spin_splitting_meV": 2, "conduction_spin_splitting_coefficient_α_eV_Å": "under 0.05"}, "ground_state": {"method": "r²SCAN+rVV10", "program": "dft", "energy_above_hull_meV_per_atom": 64, "magnetic_order": "none"}, "notes_on_the_results": {"notes": ["Without the coupling, the valence edge at the zone-boundary point k = (1, 0, 0) has three levels within 351 meV. With it, the second pair of levels there lies 238 meV lower than the first, and the third 617 meV lower. The closest fit to one threefold level has a split-off energy of 432 meV. That doesn't count as a value, since levels so far apart may be unrelated, and fit by chance.", "Without the coupling, the conduction edge isn't a threefold level that lies clear of the other bands, so it gets no split-off energy.", "Spins at the valence edge: the band's two branches lie 97 meV apart. The edge lies 0.118 Å⁻¹ from Γ, where time reversal makes them meet, and 20 meV higher than the band there. At Γ the level is fourfold, or nearly, so no one linear coefficient describes it.", "Spins at the conduction edge: the band's two branches lie 2.4 meV apart. The edge lies 0.029 Å⁻¹ from the zone-boundary point k = (1, 0, 0), where time reversal makes them meet, and under 1 meV lower than the band there. Near that point they have no splitting that is linear in k, or one with a coefficient under 0.05 eV Å. The fit gives about 0.040, which is too small to be resolved here."]}, "run_times": {"this_property": ["r²SCAN single point, 2 runs (8 atoms): 12 s (32 k-points) and 27 s (5×5×5 k-mesh) on 4 vCPUs (Intel Xeon).", "r²SCAN single point with band energies, 2 runs (8 atoms, 32 k-points): 6 s (bands at 6 k-points) and 20 s (bands at 37 k-points) on 4 vCPUs.", "r²SCAN+SOC single point with band energies (8 atoms, 32 k-points, with a search for the band edges over many further k-points): 37 s on 16 vCPUs (Intel Xeon).", "Together these used 14 vCPU-minutes."]}}